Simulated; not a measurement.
{"formula": "KIrGe", "space_group": "P4/nmm", "property": "relaxed structure and formation energy", "method": {"name": "r²SCAN", "program": "our DFT code", "known_error": "On alloys and other crystals with few anions or none in our tests, it missed measured formation enthalpies by 0.05 eV per atom and volumes by 1.5% on average. Its competing phases and elements may have used any of our builds. Put on one zero, their energies agreed within 0.13 meV per atom in nine of ten, but about one magnetic run in fifty ended in another state."}, "notes": ["A learned potential took the relaxation's first steps, and DFT finished it. No distortion of lower symmetry was looked for, except any that an order of spins or orbitals brings, so the crystal may be unstable against one.", "The values with spin–orbit coupling rest on a further run, with no atom moved. All the others leave it out. In our tests on six compounds, our DFT code and VASP differed by 0.01 eV per atom on average in the coupling's effect on the formation energy.", "The hull is built from a list of measured and predicted phases of these elements, in the same method. Most of those were relaxed by a learned potential and then loosely by DFT, which in a few left the potential's cell as it was.", "In our tests the cohesive energies of 22 transition metals missed by 0.4 eV per atom on average, and a compound carries its elements' errors in proportion.", "The states at the Fermi level are averaged over about 0.1 eV.", "The formation energy is relative to bcc K, fcc Ir and diamond Ge.", "Our list of phases has no other structure of this formula, so none was compared."], "structure": {"origin_choice": 2, "cell": {"a": 4.198, "c": 8.197}, "sites": [["K", "2c", 0.25, 0.25, 0.3351], ["Ir", "2a", 0.75, 0.25, 0], ["Ge", "2c", 0.25, 0.25, 0.8424]], "relaxed_in": "r²SCAN", "before_relaxation": {"source": "a calculated one from the Open Quantum Materials Database", "space_group": "P4/nmm", "origin_choice": 2, "cell": {"a": 4.227, "c": 8.335}, "sites": [["K", "2c", 0.25, 0.25, 0.3328], ["Ir", "2a", 0.75, 0.25, 0], ["Ge", "2c", 0.25, 0.25, 0.8426]]}}, "values": {"formation_energy_eV_per_atom": -0.376, "energy_above_hull_meV_per_atom": 0, "cohesive_energy_eV_per_atom": 4.33, "band_gap_eV": 0.0, "states_at_fermi_level_per_eV_per_atom": 0.14, "unenhanced_sommerfeld_coefficient_mJ_per_K2_per_mol_of_atoms": 0.33, "density_g_per_cm3": 6.99, "volume_Å3_per_atom": 24.08, "magnetic_order": "none", "formation_energy_with_spin_orbit_eV_per_atom": -0.352, "band_gap_with_spin_orbit_eV": 0.0, "states_at_fermi_level_with_spin_orbit_per_eV_per_atom": 0.16, "dimensions_of_bonding": 3, "is_polar": false, "nearest_neighbours_Å": {"Ir–Ge": 2.46, "K–Ge": 3.31}, "neighbours": {"K": "4 Ge at 3.31 Å, 4 Ir at 3.46 Å and 8 K (4 at 4.01 and 4 at 4.20 Å) [2 more Ge at 4.04 to 4.16 Å]", "Ir": "4 Ge at 2.46 Å, 4 Ir at 2.97 Å and 4 K at 3.46 Å", "Ge": "4 Ir at 2.46 Å and 4 K at 3.31 Å"}, "shortest_distances_of_other_pairs_Å": {"Ge–Ge": 3.94}, "lowest_mixture_of_other_formulas": [{"formula": "KIr2Ge2", "space_group": "I4/mmm", "share_of_atoms": 0.833, "formation_energy_eV_per_atom": -0.355, "structure_is_from": "Alexandria"}, {"formula": "K", "share_of_atoms": 0.167}], "energy_above_that_mixture_meV_per_atom": -80}, "notes_on_the_results": {"notes": ["The relaxed crystal is itself among the listed phases, one from OQMD.", "No lower state came from starting with parallel spins.", "It has no gap, as the valence and conduction bands overlap, by at least 0.56 eV.", "With spin–orbit coupling it has no gap, as the valence and conduction bands overlap by at least 0.69 eV. Without it there is none, as they overlap by at least 0.56 eV. The two overlaps come from different k-points, so a change in them needn't all be the coupling's."]}, "run_times": {"relaxation_and_ground_state": ["The learned potential PET-MAD, first guess at the structure, which DFT may not use (6 atoms): 16 s on 4 vCPUs (Intel Xeon).", "Our DFT code, r²SCAN single point, 5 runs (6 atoms): from 7 s (216 k-points, light settings) to 16 s (216 k-points, spin-polarised, light settings) on 4 vCPUs (Intel Xeon), summing to 61 s.", "Our DFT code, r²SCAN relaxation (6 atoms, 294 k-points, 5 steps): 19 s on 4 vCPUs (Intel Xeon).", "Our DFT code, r²SCAN single point with band energies, 3 runs (6 atoms, 294 k-points): from 12 s (bands at 6 k-points) to 23 s (bands at 160 k-points) on 4 vCPUs (Intel Xeon), summing to 50 s.", "Our DFT code, r²SCAN single point with band energies (6 atoms, 294 k-points, bands at 468 k-points): 16 s on 16 vCPUs (Intel Xeon).", "Our DFT code, r²SCAN single point with density of states (6 atoms, 128 k-points, 1,024-point k-mesh for the density of states): 22 s on 4 vCPUs (Intel Xeon).", "Our DFT code, r²SCAN+SOC single point with density of states (6 atoms, 128 k-points, 1,024-point k-mesh for the density of states): 11 s on 16 vCPUs (Intel Xeon).", "Our DFT code, r²SCAN+SOC single point with band energies (6 atoms, 128 k-points, bands at 12 k-points): 25 s on 4 vCPUs (Intel Xeon).", "Together these used 20 vCPU-minutes."]}}